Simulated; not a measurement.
{"formula": "LaIr3Pd2", "space_group": "P6/mmm", "property": "orbital make-up of the electronic states", "method": {"name": "r²SCAN, with Löwdin's projections of the states", "program": "our DFT code", "known_error": "In our tests on 61 crystals, our DFT code and VASP agreed within 0.05 eV on a centre and 1 point on a share nine times in ten, but another choice of orbitals often changes a share by 10 to 60% of itself, and typically moves a centre by 0.1 eV, or by 0.3 for an early metal's d and 0.7 for a metal's p."}, "notes": ["Our DFT code projects the states on free atoms' orbitals, made orthogonal by Löwdin's method, and our own script averages over energy, so counts and shares are approximate.", "A shell's centre is the mean energy of the middle 80% of its filled states, over all its element's atoms, and its marks are the means around their 10% and 90% points. Its count includes its share of the bonds, so a formally empty shell has one too.", "Energies are from the Fermi level, and states are counted down to −12 eV, or −17 for La 5d. A shell may have gaps between its marks, so its centre is a mean and needn't be a level. Weight in a distant band can pull a mark far out, and the centre too.", "Densities of states are of both spins, and are converged to about 5%, except beside narrow peaks and in dips. Those at the Fermi level are averaged over about 0.1 eV, so beside a steep edge they take in its tail.", "The rest of the states lies in shells that aren't named, such as most elements' outer s, or in no orbital, as between the atoms. Most metals' empty p shells aren't projected on, so their neighbours' counts and shares take in part of that weight.", "The d shell of La is wide enough to take in part of the neighbours' states, so its weight in the filled states and at the Fermi level can be too high.", "The f shell of La is empty in the free atom, so its count is mixed in from other states, and its weight in the filled states and at the Fermi level depends much on the projection.", "These states are calculated without spin–orbit coupling, which would split Ir 5d."], "values": {"filled_shells": {"La 5d": {"electrons_per_atom": 2.1, "centre_eV": -2.89, "lower_mark_eV": -5.5, "upper_mark_eV": -0.8}, "La 4f": {"electrons_per_atom": 0.2, "centre_eV": -2.03, "lower_mark_eV": -4.7, "upper_mark_eV": -0.4}, "Ir 5d": {"electrons_per_atom": 7.9, "centre_eV": -2.79, "lower_mark_eV": -5.3, "upper_mark_eV": -0.6}, "Pd 4d": {"electrons_per_atom": 9.1, "centre_eV": -3.4, "lower_mark_eV": -5.3, "upper_mark_eV": -1.3}}, "states_at_the_fermi_level_per_eV_per_atom": 0.77, "mean_states_per_eV_per_atom_in_ranges_from_the_fermi_level": {"−1.5 to 0 eV": 1.17, "−0.3 to 0 eV": 0.87, "0 to 0.3 eV": 0.73, "0 to 1.5 eV": 0.63}, "shares_at_the_fermi_level_percent": {"Ir 5d": 72, "Pd 4d": 14, "La 5d": 4, "La 4f": 1, "the rest": 9}, "states_at_the_fermi_level_per_eV_per_atom_of_its_element": {"La 5d": 0.19, "La 4f": 0.053, "Ir 5d": 1.12, "Pd 4d": 0.32}}, "structure": {"cell": {"a": 5.308, "c": 4.388}, "sites": [["La", "1a", 0, 0, 0], ["Ir", "3g", 0.5, 0, 0.5], ["Pd", "2c", "1/3", "2/3", 0]], "relaxed_in": "r²SCAN", "starting_structure": "a calculated one from the Alexandria database"}, "ground_state": {"method": "r²SCAN", "program": "our DFT code", "energy_above_hull_meV_per_atom": 56, "magnetic_order": "none"}, "notes_on_the_results": {"notes": ["Within 1.5 eV of the Fermi level the density of states, per eV and atom and averaged over about 0.1 eV, is highest (1.54) at −0.85 eV. Within 1.5 eV of the Fermi level it is lowest (0.46) at the upper end of that range."]}, "run_times": {"this_property": ["Our DFT code, r²SCAN single point with density of states (6 atoms, 8×8×8 k-mesh, 2,940-point k-mesh for the density of states): 24 s on 4 vCPUs (AMD EPYC)."]}}